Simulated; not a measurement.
{"formula": "Ag3Sn", "space_group": "I4/mmm", "property": "optical response and colour of a metal", "method": {"name": "r²SCAN", "program": "dft", "known_error": "In our tests on 21 metals, its reflectance near 633 nm missed the measured one by 4 percentage points in the median, but by 19 to 28 in copper, TiN and AuAl₂, and in an earlier test by 38 in VN."}, "notes": ["The spectrum is that of independent particles, without local fields or spin–orbit coupling. The free electrons' damping isn't calculated, but taken as 0.1 eV. The transitions between bands are smeared by 0.1 eV, and their lifetimes, which would smooth peaks and dips, are left out.", "A reflectance is a flat surface's at normal incidence, and the colour is that of its mirror reflection in daylight. They and ε are means over polarisations. The film is free-standing and has that mean ε, and the sunlight is AM1.5G. The sphere is far smaller than the wavelength, and a value for a range is a mean over photon energy. The dip is the lowest clear local minimum from 390 to 750 nm, and its place is only rough.", "r²SCAN puts the filled d bands of Ag too high, so any transitions from them begin too low, in a true metal by some tenths of an eV.", "The lowest plasmon is taken as the first energy at which ε₁ rises through zero with an ε₂ under 2, or under 5 if that zero is sharp. The strongest peak of energy loss can lie far higher. Over 8 eV ε₁ often grazes zero, so the plasmon can be many eV wide, and another zero could have counted. Its energy hasn't been tested against measurement.", "The remaining notes are on the crystal's structure and ground state.", "r²SCAN puts grey tin, the reference for Sn, about 0.1 eV per atom too far below white tin, the metal (against the real difference in Mehl et al., arXiv:2010.07168). So a metal's formation energy can be about 0.1 eV too high for each Sn atom, as our fit to measured intermetallics also finds, with a wide scatter. That changes its energy above the hull only where elemental Sn is a competing phase."], "caution": "The crystal's structure or ground state is in some doubt; see the notes after the results.", "structure": {"cell": {"a": 4.24, "c": 8.396}, "sites": [["Ag", "2a", 0, 0, 0], ["Ag", "4d", 0, 0.5, 0.25], ["Sn", "2b", 0, 0, 0.5]], "relaxed_in": "r²SCAN", "starting_structure": "a calculated one from the Alexandria database"}, "values": {"unscreened_plasma_energy_of_free_electrons_eV": 7.02, "least_unscreened_plasma_energy_over_polarisations_eV": 6.57, "polarisation_of_plasmon_and_onset": "none, as they are those of the mean ε", "lowest_plasmon_eV": 9.1, "interband_onset_eV": null, "reflectance_percent": {"450 nm": 67, "550 nm": 63, "633 nm": 65, "650 nm": 66}, "permittivity_at_633_nm": {"ε1": -10, "ε2": 16}, "dip_in_reflectance": {"wavelength_nm": 580, "reflectance_percent": 61}, "interband_ε2": {"0.5 eV": 59, "0.75 eV": 43, "1 eV": 26, "1.25 eV": 18, "1.5 eV": 15, "2 eV": 15, "3 eV": 8.6, "5 eV": 4.1}, "plasmonic_quality_−ε1/ε2_at_633_nm": 0.64, "colour_CIELAB": {"L*": 84, "a*": -1, "b*": -3, "C*": 3}, "sunlight_absorbed_by_an_opaque_piece_percent": 26, "daylight_through_a_10_nm_film_percent": 23, "width_of_hyperbolic_range_eV": 0.0, "absorption_of_a_small_sphere_in_water_um2_per_um3": {"400 to 700 nm": 17, "700 to 1350 nm": 3.8}, "mean_interband_ε2_from_800_to_2500_nm": 30}, "ground_state": {"method": "r²SCAN", "program": "dft", "energy_above_hull_meV_per_atom": 42, "magnetic_order": "none"}, "notes_on_the_results": {"notes": ["The free electrons' plasma energy is 7.02 eV (7.2 across c and 6.6 along c). With the transitions between bands, the lowest plasmon lies at 9.10 eV, where the mean ε₁ rises through zero and ε₂, with the free electrons' part, is 1.9.", "The mean ε₂ of the transitions between bands is already over 1 at 0.3 eV, the lowest energy that is looked at, so no onset is given. A clear window, in which it stays under 1 just above the plasmon, is looked for only where the plasmon lies under 5 eV.", "At 633 nm, depending on the polarisation, it reflects 63% across c and 69% along c, a contrast of 5 points by the unrounded values.", "Between 0.5 and 5 eV, a small sphere of it in water absorbs with its most prominent peak at 4.33 eV, where its cross-section for each volume is 120 μm² per μm³ and ε is −3.3 + 3.7i for the polarisation that absorbs most. The sphere's plasmon needs ε₁ near −3.5 and a small ε₂.", "The remaining notes are on the crystal's structure and ground state.", "Another structure of this formula, one built by analogy in space group Cmcm, lies 23 meV per atom below the crystal.", "Another structure of this formula, a measured one (COD 9011118) in space group Pmmn, lies 21 meV per atom below the crystal."]}, "run_times": {"this_property": ["r²SCAN single point with independent-particle optics (4 atoms, 800 k-points, 23 empty bands): 5.8 min on 4 vCPUs (AMD EPYC)."]}}